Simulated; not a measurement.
{"material": "amorphous NbYO₄ on GaN", "family": "amorphous insulators on GaN and silicon carbide", "design": {"channel": "GaN", "host": "Y", "guest": "Nb", "share": 0.5, "nitrogen": 0}, "what": "one periodic stack of amorphous NbYO₄ and GaN(0001), with two interfaces", "formula": "Ga120Nb17Y17H18N120O77", "method": "Quenched from the melt with the learned potential PET-MAD, and partly relaxed in r²SCAN with the channel's inner planes held. The barriers use this stack's line-up, HSE06 edges for the channel, and dielectric-dependent PBE0 edges for the vibrating glass. The channel is two mirrored halves, whose backs are capped with hydrogen and face each other across a gap.", "check_against_measurements": {"summary": "Barriers for holes were compared with 18 photoemission values from three groups, mostly of simple oxides on GaN. A change of insulator within one group's values was 0.63 eV off, against 1.03 eV for predicting no change, but among the metal oxides alone it was hardly better than predicting no change. Barriers for electrons failed the same check (1.6 eV off, no better than no change), and oxynitrides, the interface's own dipole and the other properties are unchecked.", "properties": {"barrier for holes": {"bar": "missed, with an error in a change of 0.63 eV, where 0.5 was allowed and predicting no change gives 1.03", "least_change_taken_as_resolved": "0.65 eV"}}, "failed": {"barrier for electrons": "an error in a change of 1.63 eV, against a bar of 0.50 and 1.60 for predicting no change"}}, "known_limit": "Against 12 measured cases on GaN and SiC, ten of this method's conduction edges were within about 0.8 eV, as often high as low. MgO's was about 3 eV too low, and that of an oxide of Al and Ti 1.5 eV too high. So a change in the barrier for electrons between insulators was no better than predicting none.", "caveats": ["By our own rule, a cell is partly crystallised if its cations' strongest Bragg peak is over half a perfect crystal's. Glassy ones have 0.15 to 0.4 of it, and some lie between.", "The hybrid's gaps of these glasses can miss those of real films by about 2 eV either way. Silica's is 9.9 eV against a measured 8.9 (Afanas'ev and Stesmans, 2000), and MgO's barriers on GaN are 2.3 eV for holes and 0.1 for electrons, against a measured 1.2 and 2.8 (Supardan and colleagues, 2019)."], "quench_ps": 13.8, "partly_crystallised": false, "strongest_bragg_peak_of_the_cations": 0.3, "barriers_ev": {"electrons": 1.409, "holes": 0.886}, "r2scan_gap_at_one_k_point_ev": 2.216, "largest_force_left_ev_angstrom": 0.514, "structure_from_learned_potential": {"lattice_angstrom": [[9.567, 5.524, 0.0], [-9.567, 5.524, 0.0], [0.0, 0.0, 46.943]], "sites_fractional": [["Ga", 0.0024, 0.5046, 0.5992], ["Ga", 0.1705, 0.8428, 0.5996], ["Ga", 0.0011, 0.004, 0.5914], ["Ga", 0.1679, 0.3405, 0.6008], ["Ga", 0.3332, 0.6695, 0.5995], ["Ga", 0.3364, 0.1709, 0.6], ["Ga", 0.4977, 0.5025, 0.5992], ["Ga", 0.6594, 0.8362, 0.6004], ["Ga", 0.4945, 0.0014, 0.5972], ["Ga", 0.6661, 0.3359, 0.5961], ["Ga", 0.8284, 0.667, 0.5905], ["Ga", 0.8319, 0.1715, 0.5986], ["N", 0.1658, 0.6731, 0.5858], ["N", 0.3308, 0.0053, 0.5834], ["N", 0.1684, 0.1713, 0.5854], ["N", 0.333, 0.5039, 0.5844], ["N", 0.4981, 0.8354, 0.5838], ["N", 0.499, 0.3356, 0.5839], ["N", 0.6658, 0.6749, 0.5843], ["N", 0.8312, 0.0019, 0.586], ["N", 0.6646, 0.1664, 0.584], ["N", 0.8365, 0.5045, 0.5833], ["N", 0.9982, 0.8346, 0.5839], ["N", 0.9989, 0.3365, 0.5847], ["Ga", 0.1672, 0.6676, 0.5434], ["Ga", 0.3334, 0.0012, 0.5425], ["Ga", 0.17, 0.1702, 0.5426], ["Ga", 0.3332, 0.5008, 0.5432], ["Ga", 0.499, 0.833, 0.5427], ["Ga", 0.4993, 0.3334, 0.5427], ["Ga", 0.6638, 0.6674, 0.542], ["Ga", 0.8307, 0.9999, 0.5424], ["Ga", 0.6659, 0.1658, 0.5424], ["Ga", 0.8343, 0.4988, 0.5414], ["Ga", 0.0018, 0.8335, 0.5411], ["Ga", 0.0005, 0.3338, 0.5432], ["N", 0.0, 0.5, 0.5287], ["N", 0.1667, 0.8333, 0.5287], ["N", 0.0, 0.0, 0.5287], ["N", 0.1667, 0.3333, 0.5287], ["N", 0.3333, 0.6667, 0.5287], ["N", 0.3333, 0.1667, 0.5287], ["N", 0.5, 0.5, 0.5287], ["N", 0.6667, 0.8333, 0.5287], ["N", 0.5, 0.0, 0.5287], ["N", 0.6667, 0.3333, 0.5287], ["N", 0.8333, 0.6667, 0.5287], ["N", 0.8333, 0.1667, 0.5287], ["Ga", 0.0, 0.5, 0.487], ["Ga", 0.1667, 0.8333, 0.487], ["Ga", 0.0, 0.0, 0.487], ["Ga", 0.1667, 0.3333, 0.487], ["Ga", 0.3333, 0.6667, 0.487], ["Ga", 0.3333, 0.1667, 0.487], ["Ga", 0.5, 0.5, 0.487], ["Ga", 0.6667, 0.8333, 0.487], ["Ga", 0.5, 0.0, 0.487], ["Ga", 0.6667, 0.3333, 0.487], ["Ga", 0.8333, 0.6667, 0.487], ["Ga", 0.8333, 0.1667, 0.487], ["N", 0.1667, 0.6667, 0.4734], ["N", 0.3333, 1.0, 0.4734], ["N", 0.1667, 0.1667, 0.4734], ["N", 0.3333, 0.5, 0.4734], ["N", 0.5, 0.8333, 0.4734], ["N", 0.5, 0.3333, 0.4734], ["N", 0.6667, 0.6667, 0.4734], ["N", 0.8333, 1.0, 0.4734], ["N", 0.6667, 0.1667, 0.4734], ["N", 0.8333, 0.5, 0.4734], ["N", 0.0, 0.8333, 0.4734], ["N", 1.0, 0.3333, 0.4734], ["Ga", 0.1667, 0.6667, 0.4317], ["Ga", 0.3333, 1.0, 0.4317], ["Ga", 0.1667, 0.1667, 0.4317], ["Ga", 0.3333, 0.5, 0.4317], ["Ga", 0.5, 0.8333, 0.4317], ["Ga", 0.5, 0.3333, 0.4317], ["Ga", 0.6667, 0.6667, 0.4317], ["Ga", 0.8333, 1.0, 0.4317], ["Ga", 0.6667, 0.1667, 0.4317], ["Ga", 0.8333, 0.5, 0.4317], ["Ga", 0.0, 0.8333, 0.4317], ["Ga", 1.0, 0.3333, 0.4317], ["N", 0.0, 0.5, 0.4181], ["N", 0.1667, 0.8333, 0.4181], ["N", 0.0, 0.0, 0.4181], ["N", 0.1667, 0.3333, 0.4181], ["N", 0.3333, 0.6667, 0.4181], ["N", 0.3333, 0.1667, 0.4181], ["N", 0.5, 0.5, 0.4181], ["N", 0.6667, 0.8333, 0.4181], ["N", 0.5, 0.0, 0.4181], ["N", 0.6667, 0.3333, 0.4181], ["N", 0.8333, 0.6667, 0.4181], ["N", 0.8333, 0.1667, 0.4181], ["Ga", 0.0, 0.5, 0.3764], ["Ga", 0.1667, 0.8333, 0.3764], ["Ga", 0.0, 0.0, 0.3764], ["Ga", 0.1667, 0.3333, 0.3764], ["Ga", 0.3333, 0.6667, 0.3764], ["Ga", 0.3333, 0.1667, 0.3764], ["Ga", 0.5, 0.5, 0.3764], ["Ga", 0.6667, 0.8333, 0.3764], ["Ga", 0.5, 0.0, 0.3764], ["Ga", 0.6667, 0.3333, 0.3764], ["Ga", 0.8333, 0.6667, 0.3764], ["Ga", 0.8333, 0.1667, 0.3764], ["N", 0.1667, 0.6667, 0.3628], ["N", 0.3333, 1.0, 0.3628], ["N", 0.1667, 0.1667, 0.3628], ["N", 0.3333, 0.5, 0.3628], ["N", 0.5, 0.8333, 0.3628], ["N", 0.5, 0.3333, 0.3628], ["N", 0.6667, 0.6667, 0.3628], ["N", 0.8333, 1.0, 0.3628], ["N", 0.6667, 0.1667, 0.3628], ["N", 0.8333, 0.5, 0.3628], ["N", 0.0, 0.8333, 0.3628], ["N", 1.0, 0.3333, 0.3628], ["H", 0.3333, 1.0, 0.341], ["H", 0.1667, 0.1667, 0.341], ["H", 0.3333, 0.5, 0.341], ["H", 0.5, 0.8333, 0.341], ["H", 0.6667, 0.6667, 0.341], ["H", 0.6667, 0.1667, 0.341], ["H", 0.8333, 0.5, 0.341], ["H", 0.0, 0.8333, 0.341], ["H", 1.0, 0.3333, 0.341], ["Ga", 0.9996, 0.4994, 0.9985], ["Ga", 0.1688, 0.8315, 0.0028], ["Ga", 0.9977, 0.9992, 0.0003], ["Ga", 0.1676, 0.3326, 0.0004], ["Ga", 0.332, 0.6646, 0.9996], ["Ga", 0.3335, 0.1671, 0.0011], ["Ga", 0.4979, 0.4953, 0.9978], ["Ga", 0.6635, 0.8359, 0.9993], ["Ga", 0.5008, 0.9997, 0.002], ["Ga", 0.6711, 0.3337, 0.9982], ["Ga", 0.8359, 0.6667, 0.999], ["Ga", 0.8338, 0.1672, 0.9992], ["N", 0.1656, 0.6626, 0.0139], ["N", 0.3339, 0.0015, 0.0146], ["N", 0.1664, 0.1648, 0.0138], ["N", 0.3346, 0.4989, 0.0131], ["N", 0.4961, 0.8305, 0.014], ["N", 0.5033, 0.3324, 0.0126], ["N", 0.6648, 0.6652, 0.0115], ["N", 0.8317, 0.0006, 0.0139], ["N", 0.6684, 0.1674, 0.0135], ["N", 0.8341, 0.5007, 0.0133], ["N", 0.0015, 0.8343, 0.0137], ["N", 0.0011, 0.3341, 0.0131], ["Ga", 0.1663, 0.665, 0.0554], ["Ga", 0.3337, 0.0006, 0.056], ["Ga", 0.1664, 0.1662, 0.0554], ["Ga", 0.334, 0.4999, 0.0549], ["Ga", 0.4996, 0.8325, 0.0554], ["Ga", 0.5014, 0.3338, 0.0547], ["Ga", 0.6663, 0.6663, 0.0541], ["Ga", 0.8329, 0.0004, 0.0552], ["Ga", 0.6677, 0.1676, 0.0551], ["Ga", 0.8336, 0.5001, 0.0548], ["Ga", 0.9996, 0.8334, 0.0554], ["Ga", 0.0, 0.3336, 0.0548], ["N", 0.0, 0.5, 0.069], ["N", 0.1667, 0.8333, 0.069], ["N", 0.0, 0.0, 0.069], ["N", 0.1667, 0.3333, 0.069], ["N", 0.3333, 0.6667, 0.069], ["N", 0.3333, 0.1667, 0.069], ["N", 0.5, 0.5, 0.069], ["N", 0.6667, 0.8333, 0.069], ["N", 0.5, 0.0, 0.069], ["N", 0.6667, 0.3333, 0.069], ["N", 0.8333, 0.6667, 0.069], ["N", 0.8333, 0.1667, 0.069], ["Ga", 0.0, 0.5, 0.1107], ["Ga", 0.1667, 0.8333, 0.1107], ["Ga", 0.0, 0.0, 0.1107], ["Ga", 0.1667, 0.3333, 0.1107], ["Ga", 0.3333, 0.6667, 0.1107], ["Ga", 0.3333, 0.1667, 0.1107], ["Ga", 0.5, 0.5, 0.1107], ["Ga", 0.6667, 0.8333, 0.1107], ["Ga", 0.5, 0.0, 0.1107], ["Ga", 0.6667, 0.3333, 0.1107], ["Ga", 0.8333, 0.6667, 0.1107], ["Ga", 0.8333, 0.1667, 0.1107], ["N", 0.1667, 0.6667, 0.1243], ["N", 0.3333, 1.0, 0.1243], ["N", 0.1667, 0.1667, 0.1243], ["N", 0.3333, 0.5, 0.1243], ["N", 0.5, 0.8333, 0.1243], ["N", 0.5, 0.3333, 0.1243], ["N", 0.6667, 0.6667, 0.1243], ["N", 0.8333, 1.0, 0.1243], ["N", 0.6667, 0.1667, 0.1243], ["N", 0.8333, 0.5, 0.1243], ["N", 0.0, 0.8333, 0.1243], ["N", 1.0, 0.3333, 0.1243], ["Ga", 0.1667, 0.6667, 0.166], ["Ga", 0.3333, 1.0, 0.166], ["Ga", 0.1667, 0.1667, 0.166], ["Ga", 0.3333, 0.5, 0.166], ["Ga", 0.5, 0.8333, 0.166], ["Ga", 0.5, 0.3333, 0.166], ["Ga", 0.6667, 0.6667, 0.166], ["Ga", 0.8333, 1.0, 0.166], ["Ga", 0.6667, 0.1667, 0.166], ["Ga", 0.8333, 0.5, 0.166], ["Ga", 0.0, 0.8333, 0.166], ["Ga", 1.0, 0.3333, 0.166], ["N", 0.0, 0.5, 0.1796], ["N", 0.1667, 0.8333, 0.1796], ["N", 0.0, 0.0, 0.1796], ["N", 0.1667, 0.3333, 0.1796], ["N", 0.3333, 0.6667, 0.1796], ["N", 0.3333, 0.1667, 0.1796], ["N", 0.5, 0.5, 0.1796], ["N", 0.6667, 0.8333, 0.1796], ["N", 0.5, 0.0, 0.1796], ["N", 0.6667, 0.3333, 0.1796], ["N", 0.8333, 0.6667, 0.1796], ["N", 0.8333, 0.1667, 0.1796], ["Ga", 0.0, 0.5, 0.2213], ["Ga", 0.1667, 0.8333, 0.2213], ["Ga", 0.0, 0.0, 0.2213], ["Ga", 0.1667, 0.3333, 0.2213], ["Ga", 0.3333, 0.6667, 0.2213], ["Ga", 0.3333, 0.1667, 0.2213], ["Ga", 0.5, 0.5, 0.2213], ["Ga", 0.6667, 0.8333, 0.2213], ["Ga", 0.5, 0.0, 0.2213], ["Ga", 0.6667, 0.3333, 0.2213], ["Ga", 0.8333, 0.6667, 0.2213], ["Ga", 0.8333, 0.1667, 0.2213], ["N", 0.1667, 0.6667, 0.2349], ["N", 0.3333, 1.0, 0.2349], ["N", 0.1667, 0.1667, 0.2349], ["N", 0.3333, 0.5, 0.2349], ["N", 0.5, 0.8333, 0.2349], ["N", 0.5, 0.3333, 0.2349], ["N", 0.6667, 0.6667, 0.2349], ["N", 0.8333, 1.0, 0.2349], ["N", 0.6667, 0.1667, 0.2349], ["N", 0.8333, 0.5, 0.2349], ["N", 0.0, 0.8333, 0.2349], ["N", 1.0, 0.3333, 0.2349], ["H", 0.3333, 1.0, 0.2567], ["H", 0.1667, 0.1667, 0.2567], ["H", 0.3333, 0.5, 0.2567], ["H", 0.5, 0.8333, 0.2567], ["H", 0.6667, 0.6667, 0.2567], ["H", 0.6667, 0.1667, 0.2567], ["H", 0.8333, 0.5, 0.2567], ["H", 0.0, 0.8333, 0.2567], ["H", 1.0, 0.3333, 0.2567], ["O", 0.4403, 0.9929, 0.8415], ["Y", 0.7183, 0.3327, 0.8007], ["O", 0.1395, 0.0147, 0.6901], ["O", 0.8354, 0.0926, 0.8252], ["Y", 0.0546, 0.9667, 0.7383], ["O", 0.6165, 0.1028, 0.7904], ["O", 0.8634, 0.6914, 0.9603], ["O", 0.6088, 0.0221, 0.6828], ["O", 0.3122, 0.8765, 0.6827], ["O", 0.3302, 0.154, 0.9598], ["O", 0.3246, 0.4606, 0.9108], ["Y", 0.0491, 0.3574, 0.7327], ["O", 0.9359, 0.4664, 0.8185], ["O", 0.1552, 0.1695, 0.9146], ["O", 0.1545, 0.8965, 0.6358], ["Y", 0.3962, 0.0734, 0.7711], ["O", 0.993, 0.4973, 0.6392], ["O", 0.7603, 0.1738, 0.727], ["O", 0.4803, 0.2881, 0.799], ["Nb", 0.0254, 0.3567, 0.8081], ["O", 0.9619, 0.3213, 0.6867], ["O", 0.0984, 0.2208, 0.8086], ["O", 0.3382, 0.6841, 0.6384], ["Nb", 0.0125, 0.1706, 0.9368], ["O", 0.976, 0.1288, 0.73], ["O", 0.861, 0.824, 0.8234], ["Nb", 0.4883, 0.8602, 0.6602], ["Nb", 0.2831, 0.7716, 0.7213], ["O", 0.2302, 0.7022, 0.8379], ["O", 0.2294, 0.3894, 0.7092], ["Y", 0.8215, 0.0614, 0.695], ["O", 0.1876, 0.8474, 0.7373], ["Nb", 0.0795, 0.9329, 0.8807], ["Y", 0.3531, 0.6896, 0.7972], ["O", 0.0061, 0.0378, 0.8611], ["Nb", 0.8407, 0.3498, 0.9333], ["O", 0.2022, 0.8311, 0.9635], ["O", 0.7168, 0.3293, 0.6867], ["O", 0.9735, 0.0032, 0.9611], ["Y", 0.5202, 0.1552, 0.8768], ["O", 0.3225, 0.6462, 0.9603], ["Y", 0.7629, 0.0387, 0.7625], ["O", 0.9925, 0.5025, 0.9591], ["Y", 0.8867, 0.1574, 0.8733], ["O", 0.1508, 0.9877, 0.8144], ["O", 0.0645, 0.7831, 0.8579], ["Y", 0.0377, 0.5522, 0.8629], ["O", 0.6557, 0.0138, 0.87], ["O", 0.4674, 0.4481, 0.9591], ["O", 0.4317, 0.1716, 0.6908], ["Nb", 0.5882, 0.1637, 0.7146], ["O", 0.1713, 0.3547, 0.6384], ["O", 0.8212, 0.1791, 0.6383], ["O", 0.2676, 0.0295, 0.8666], ["Y", 0.5498, 0.3756, 0.6634], ["Nb", 0.2687, 0.0121, 0.6661], ["Nb", 0.3292, 0.9956, 0.9423], ["O", 0.6777, 0.2357, 0.8417], ["O", 0.7096, 0.2084, 0.9083], ["Nb", 0.3483, 0.3227, 0.9308], ["O", 0.0397, 0.3604, 0.8513], ["O", 0.1879, 0.6496, 0.9042], ["O", 0.1444, 0.5903, 0.7111], ["Y", 0.0253, 0.6902, 0.932], ["O", 0.6313, 0.6989, 0.7723], ["O", 0.4175, 0.53, 0.8143], ["Nb", 0.33, 0.6292, 0.9214], ["O", 0.6361, 0.8593, 0.6392], ["Y", 0.2169, 0.5028, 0.6708], ["O", 0.4239, 0.7225, 0.6916], ["Nb", 0.5028, 0.4659, 0.7912], ["O", 0.8487, 0.0225, 0.914], ["O", 0.7017, 0.355, 0.634], ["O", 0.56, 0.2629, 0.7431], ["O", 0.4334, 0.9962, 0.911], ["Nb", 0.8036, 0.7369, 0.7877], ["O", 0.848, 0.1867, 0.9594], ["O", 0.4661, 0.9937, 0.7329], ["O", 0.6587, 0.8559, 0.9608], ["Nb", 0.6354, 0.0252, 0.8294], ["O", 0.8961, 0.4956, 0.9056], ["Nb", 0.0073, 0.0291, 0.8168], ["O", 0.706, 0.3391, 0.9594], ["O", 0.4257, 0.4571, 0.756], ["O", 0.9135, 0.9702, 0.7792], ["O", 0.5624, 0.8541, 0.812], ["O", 0.5323, 0.5156, 0.6359], ["Y", 0.3585, 0.3006, 0.7217], ["O", 0.709, 0.5376, 0.7981], ["O", 0.9868, 0.3013, 0.9141], ["O", 0.9226, 0.7925, 0.9024], ["Y", 0.6252, 0.9883, 0.9271], ["O", 0.7171, 0.8873, 0.724], ["O", 0.3535, 0.1787, 0.6393], ["Y", 0.5348, 0.6651, 0.7258], ["O", 0.2956, 0.871, 0.7954], ["O", 0.528, 0.4875, 0.7004], ["Nb", 0.2484, 0.8833, 0.8334], ["O", 0.4902, 0.0046, 0.9628], ["O", 0.4478, 0.9747, 0.6352], ["Nb", 0.8473, 0.3386, 0.6582], ["O", 0.4506, 0.2809, 0.9072], ["O", 0.8953, 0.2728, 0.7776], ["O", 0.1691, 0.926, 0.9175], ["O", 0.5019, 0.7665, 0.9109], ["O", 0.1645, 0.3023, 0.9613], ["O", 0.1623, 0.4834, 0.7843], ["Y", 0.8039, 0.8217, 0.9364], ["O", 0.25, 0.1252, 0.752], ["O", 0.9245, 0.7547, 0.7601], ["O", 0.3791, 0.7213, 0.7495]]}, "structure_after_r2scan": {"lattice_angstrom": [[9.567, 5.524, 0.0], [-9.567, 5.524, 0.0], [0.0, 0.0, 46.943]], "sites_fractional": [["Ga", 0.0016, 0.503, 0.599], ["Ga", 0.166, 0.8398, 0.5994], ["Ga", 0.9996, 0.999, 0.5919], ["Ga", 0.1709, 0.3392, 0.6014], ["Ga", 0.3339, 0.6687, 0.5995], ["Ga", 0.337, 0.1696, 0.5997], ["Ga", 0.5108, 0.506, 0.5986], ["Ga", 0.6597, 0.8378, 0.5991], ["Ga", 0.493, 1.0, 0.5971], ["Ga", 0.6662, 0.332, 0.596], ["Ga", 0.8104, 0.6538, 0.5958], ["Ga", 0.8333, 0.1694, 0.5987], ["N", 0.1658, 0.6713, 0.5858], ["N", 0.3286, 0.0027, 0.5833], ["N", 0.1675, 0.168, 0.5856], ["N", 0.3395, 0.5034, 0.5855], ["N", 0.4965, 0.8354, 0.5837], ["N", 0.4994, 0.3327, 0.5836], ["N", 0.664, 0.6791, 0.5823], ["N", 0.8322, 0.0017, 0.5853], ["N", 0.6651, 0.1628, 0.5837], ["N", 0.8347, 0.5022, 0.584], ["N", 0.9888, 0.8247, 0.5856], ["N", 0.0016, 0.336, 0.585], ["Ga", 0.1671, 0.6674, 0.5435], ["Ga", 0.3332, 0.0009, 0.5425], ["Ga", 0.1696, 0.1697, 0.5428], ["Ga", 0.3347, 0.5009, 0.5437], ["Ga", 0.499, 0.8331, 0.5427], ["Ga", 0.4993, 0.333, 0.5425], ["Ga", 0.6655, 0.6684, 0.5416], ["Ga", 0.8309, 0.9999, 0.5424], ["Ga", 0.6661, 0.1654, 0.5425], ["Ga", 0.8343, 0.5001, 0.5422], ["Ga", 0.9991, 0.8307, 0.5423], ["Ga", 0.0008, 0.3338, 0.5434], ["N", 0.0, 0.5, 0.5287], ["N", 0.1667, 0.8333, 0.5287], ["N", 0.0, 0.0, 0.5287], ["N", 0.1667, 0.3333, 0.5287], ["N", 0.3333, 0.6667, 0.5287], ["N", 0.3333, 0.1667, 0.5287], ["N", 0.5, 0.5, 0.5287], ["N", 0.6667, 0.8333, 0.5287], ["N", 0.5, 0.0, 0.5287], ["N", 0.6667, 0.3333, 0.5287], ["N", 0.8333, 0.6667, 0.5287], ["N", 0.8333, 0.1667, 0.5287], ["Ga", 0.0, 0.5, 0.487], ["Ga", 0.1667, 0.8333, 0.487], ["Ga", 0.0, 0.0, 0.487], ["Ga", 0.1667, 0.3333, 0.487], ["Ga", 0.3333, 0.6667, 0.487], ["Ga", 0.3333, 0.1667, 0.487], ["Ga", 0.5, 0.5, 0.487], ["Ga", 0.6667, 0.8333, 0.487], ["Ga", 0.5, 0.0, 0.487], ["Ga", 0.6667, 0.3333, 0.487], ["Ga", 0.8333, 0.6667, 0.487], ["Ga", 0.8333, 0.1667, 0.487], ["N", 0.1667, 0.6667, 0.4734], ["N", 0.3333, 1.0, 0.4734], ["N", 0.1667, 0.1667, 0.4734], ["N", 0.3333, 0.5, 0.4734], ["N", 0.5, 0.8333, 0.4734], ["N", 0.5, 0.3333, 0.4734], ["N", 0.6667, 0.6667, 0.4734], ["N", 0.8333, 1.0, 0.4734], ["N", 0.6667, 0.1667, 0.4734], ["N", 0.8333, 0.5, 0.4734], ["N", 0.0, 0.8333, 0.4734], ["N", 1.0, 0.3333, 0.4734], ["Ga", 0.1667, 0.6667, 0.4317], ["Ga", 0.3333, 1.0, 0.4317], ["Ga", 0.1667, 0.1667, 0.4317], ["Ga", 0.3333, 0.5, 0.4317], ["Ga", 0.5, 0.8333, 0.4317], ["Ga", 0.5, 0.3333, 0.4317], ["Ga", 0.6667, 0.6667, 0.4317], ["Ga", 0.8333, 1.0, 0.4317], ["Ga", 0.6667, 0.1667, 0.4317], ["Ga", 0.8333, 0.5, 0.4317], ["Ga", 0.0, 0.8333, 0.4317], ["Ga", 1.0, 0.3333, 0.4317], ["N", 0.0, 0.5, 0.4181], ["N", 0.1667, 0.8333, 0.4181], ["N", 0.0, 0.0, 0.4181], ["N", 0.1667, 0.3333, 0.4181], ["N", 0.3333, 0.6667, 0.4181], ["N", 0.3333, 0.1667, 0.4181], ["N", 0.5, 0.5, 0.4181], ["N", 0.6667, 0.8333, 0.4181], ["N", 0.5, 0.0, 0.4181], ["N", 0.6667, 0.3333, 0.4181], ["N", 0.8333, 0.6667, 0.4181], ["N", 0.8333, 0.1667, 0.4181], ["Ga", 0.0, 0.5, 0.3764], ["Ga", 0.1667, 0.8333, 0.3764], ["Ga", 0.0, 0.0, 0.3764], ["Ga", 0.1667, 0.3333, 0.3764], ["Ga", 0.3333, 0.6667, 0.3764], ["Ga", 0.3333, 0.1667, 0.3764], ["Ga", 0.5, 0.5, 0.3764], ["Ga", 0.6667, 0.8333, 0.3764], ["Ga", 0.5, 0.0, 0.3764], ["Ga", 0.6667, 0.3333, 0.3764], ["Ga", 0.8333, 0.6667, 0.3764], ["Ga", 0.8333, 0.1667, 0.3764], ["N", 0.1667, 0.6667, 0.3628], ["N", 0.3333, 1.0, 0.3628], ["N", 0.1667, 0.1667, 0.3628], ["N", 0.3333, 0.5, 0.3628], ["N", 0.5, 0.8333, 0.3628], ["N", 0.5, 0.3333, 0.3628], ["N", 0.6667, 0.6667, 0.3628], ["N", 0.8333, 1.0, 0.3628], ["N", 0.6667, 0.1667, 0.3628], ["N", 0.8333, 0.5, 0.3628], ["N", 0.0, 0.8333, 0.3628], ["N", 1.0, 0.3333, 0.3628], ["H", 0.3333, 1.0, 0.341], ["H", 0.1667, 0.1667, 0.341], ["H", 0.3333, 0.5, 0.341], ["H", 0.5, 0.8333, 0.341], ["H", 0.6667, 0.6667, 0.341], ["H", 0.6667, 0.1667, 0.341], ["H", 0.8333, 0.5, 0.341], ["H", 0.0, 0.8333, 0.341], ["H", 1.0, 0.3333, 0.341], ["Ga", 0.9996, 0.4972, 0.9981], ["Ga", 0.1715, 0.833, 0.0011], ["Ga", 0.9977, 0.9974, 0.0005], ["Ga", 0.1677, 0.3297, 0.0001], ["Ga", 0.3323, 0.6629, 0.9988], ["Ga", 0.3314, 0.1629, 0.0022], ["Ga", 0.4976, 0.4914, 0.9983], ["Ga", 0.6638, 0.8336, 0.999], ["Ga", 0.4999, 0.9998, 0.0008], ["Ga", 0.6713, 0.3326, 0.9985], ["Ga", 0.8382, 0.6652, 0.9989], ["Ga", 0.8334, 0.1651, 0.9995], ["N", 0.1664, 0.6624, 0.0131], ["N", 0.3348, 0.9991, 0.015], ["N", 0.1648, 0.1634, 0.0144], ["N", 0.3345, 0.4971, 0.0128], ["N", 0.4963, 0.8302, 0.0132], ["N", 0.503, 0.3295, 0.0132], ["N", 0.6656, 0.6629, 0.0113], ["N", 0.8312, 0.9985, 0.0139], ["N", 0.6684, 0.1658, 0.0134], ["N", 0.8353, 0.4992, 0.0134], ["N", 0.0033, 0.8335, 0.0135], ["N", 0.0017, 0.3322, 0.0128], ["Ga", 0.1664, 0.6654, 0.0548], ["Ga", 0.3336, 0.9998, 0.056], ["Ga", 0.1659, 0.1661, 0.0556], ["Ga", 0.3337, 0.4998, 0.0547], ["Ga", 0.4994, 0.8327, 0.0549], ["Ga", 0.5014, 0.3334, 0.0549], ["Ga", 0.6666, 0.666, 0.054], ["Ga", 0.8328, 0.0001, 0.0551], ["Ga", 0.6672, 0.167, 0.055], ["Ga", 0.8338, 0.5, 0.0547], ["Ga", 0.0003, 0.8334, 0.0551], ["Ga", 0.0001, 0.3335, 0.0547], ["N", 0.0, 0.5, 0.069], ["N", 0.1667, 0.8333, 0.069], ["N", 0.0, 0.0, 0.069], ["N", 0.1667, 0.3333, 0.069], ["N", 0.3333, 0.6667, 0.069], ["N", 0.3333, 0.1667, 0.069], ["N", 0.5, 0.5, 0.069], ["N", 0.6667, 0.8333, 0.069], ["N", 0.5, 0.0, 0.069], ["N", 0.6667, 0.3333, 0.069], ["N", 0.8333, 0.6667, 0.069], ["N", 0.8333, 0.1667, 0.069], ["Ga", 0.0, 0.5, 0.1107], ["Ga", 0.1667, 0.8333, 0.1107], ["Ga", 0.0, 0.0, 0.1107], ["Ga", 0.1667, 0.3333, 0.1107], ["Ga", 0.3333, 0.6667, 0.1107], ["Ga", 0.3333, 0.1667, 0.1107], ["Ga", 0.5, 0.5, 0.1107], ["Ga", 0.6667, 0.8333, 0.1107], ["Ga", 0.5, 0.0, 0.1107], ["Ga", 0.6667, 0.3333, 0.1107], ["Ga", 0.8333, 0.6667, 0.1107], ["Ga", 0.8333, 0.1667, 0.1107], ["N", 0.1667, 0.6667, 0.1243], ["N", 0.3333, 1.0, 0.1243], ["N", 0.1667, 0.1667, 0.1243], ["N", 0.3333, 0.5, 0.1243], ["N", 0.5, 0.8333, 0.1243], ["N", 0.5, 0.3333, 0.1243], ["N", 0.6667, 0.6667, 0.1243], ["N", 0.8333, 1.0, 0.1243], ["N", 0.6667, 0.1667, 0.1243], ["N", 0.8333, 0.5, 0.1243], ["N", 0.0, 0.8333, 0.1243], ["N", 1.0, 0.3333, 0.1243], ["Ga", 0.1667, 0.6667, 0.166], ["Ga", 0.3333, 1.0, 0.166], ["Ga", 0.1667, 0.1667, 0.166], ["Ga", 0.3333, 0.5, 0.166], ["Ga", 0.5, 0.8333, 0.166], ["Ga", 0.5, 0.3333, 0.166], ["Ga", 0.6667, 0.6667, 0.166], ["Ga", 0.8333, 1.0, 0.166], ["Ga", 0.6667, 0.1667, 0.166], ["Ga", 0.8333, 0.5, 0.166], ["Ga", 0.0, 0.8333, 0.166], ["Ga", 1.0, 0.3333, 0.166], ["N", 0.0, 0.5, 0.1796], ["N", 0.1667, 0.8333, 0.1796], ["N", 0.0, 0.0, 0.1796], ["N", 0.1667, 0.3333, 0.1796], ["N", 0.3333, 0.6667, 0.1796], ["N", 0.3333, 0.1667, 0.1796], ["N", 0.5, 0.5, 0.1796], ["N", 0.6667, 0.8333, 0.1796], ["N", 0.5, 0.0, 0.1796], ["N", 0.6667, 0.3333, 0.1796], ["N", 0.8333, 0.6667, 0.1796], ["N", 0.8333, 0.1667, 0.1796], ["Ga", 0.0, 0.5, 0.2213], ["Ga", 0.1667, 0.8333, 0.2213], ["Ga", 0.0, 0.0, 0.2213], ["Ga", 0.1667, 0.3333, 0.2213], ["Ga", 0.3333, 0.6667, 0.2213], ["Ga", 0.3333, 0.1667, 0.2213], ["Ga", 0.5, 0.5, 0.2213], ["Ga", 0.6667, 0.8333, 0.2213], ["Ga", 0.5, 0.0, 0.2213], ["Ga", 0.6667, 0.3333, 0.2213], ["Ga", 0.8333, 0.6667, 0.2213], ["Ga", 0.8333, 0.1667, 0.2213], ["N", 0.1667, 0.6667, 0.2349], ["N", 0.3333, 1.0, 0.2349], ["N", 0.1667, 0.1667, 0.2349], ["N", 0.3333, 0.5, 0.2349], ["N", 0.5, 0.8333, 0.2349], ["N", 0.5, 0.3333, 0.2349], ["N", 0.6667, 0.6667, 0.2349], ["N", 0.8333, 1.0, 0.2349], ["N", 0.6667, 0.1667, 0.2349], ["N", 0.8333, 0.5, 0.2349], ["N", 0.0, 0.8333, 0.2349], ["N", 1.0, 0.3333, 0.2349], ["H", 0.3333, 1.0, 0.2567], ["H", 0.1667, 0.1667, 0.2567], ["H", 0.3333, 0.5, 0.2567], ["H", 0.5, 0.8333, 0.2567], ["H", 0.6667, 0.6667, 0.2567], ["H", 0.6667, 0.1667, 0.2567], ["H", 0.8333, 0.5, 0.2567], ["H", 0.0, 0.8333, 0.2567], ["H", 1.0, 0.3333, 0.2567], ["O", 0.4353, 0.9439, 0.8445], ["Y", 0.7088, 0.2953, 0.7964], ["O", 0.1656, 0.0283, 0.6892], ["O", 0.8349, 0.067, 0.8249], ["Y", 0.0606, 0.9568, 0.7366], ["O", 0.6164, 0.0619, 0.7889], ["O", 0.8697, 0.6863, 0.9602], ["O", 0.6189, 0.0209, 0.6807], ["O", 0.3208, 0.876, 0.6824], ["O", 0.3075, 0.1389, 0.9629], ["O", 0.3356, 0.4457, 0.9117], ["Y", 0.0324, 0.3268, 0.7322], ["O", 0.9203, 0.426, 0.8167], ["O", 0.1448, 0.1628, 0.9144], ["O", 0.1626, 0.9009, 0.6358], ["Y", 0.3873, 0.0424, 0.7684], ["O", 0.9985, 0.4915, 0.6393], ["O", 0.7763, 0.1569, 0.7244], ["O", 0.4659, 0.2436, 0.7976], ["Nb", 0.02, 0.3291, 0.8068], ["O", 0.9711, 0.3147, 0.6855], ["O", 0.0984, 0.195, 0.8077], ["O", 0.3393, 0.6825, 0.6383], ["Nb", 0.0023, 0.1591, 0.9369], ["O", 0.9944, 0.1145, 0.7239], ["O", 0.8569, 0.7983, 0.8182], ["Nb", 0.4911, 0.8572, 0.6598], ["Nb", 0.2892, 0.7653, 0.7209], ["O", 0.2222, 0.6672, 0.8356], ["O", 0.2296, 0.3978, 0.7101], ["Y", 0.831, 0.0474, 0.6903], ["O", 0.2068, 0.8525, 0.7393], ["Nb", 0.0758, 0.9021, 0.8788], ["Y", 0.3558, 0.6642, 0.7967], ["O", 0.0065, 0.0077, 0.8582], ["Nb", 0.8327, 0.3392, 0.933], ["O", 0.2074, 0.8407, 0.9623], ["O", 0.7317, 0.3301, 0.6871], ["O", 0.9679, 0.9962, 0.9614], ["Y", 0.5124, 0.1234, 0.8756], ["O", 0.3259, 0.6399, 0.9594], ["Y", 0.7472, 0.9973, 0.7594], ["O", 0.9939, 0.4943, 0.9587], ["Y", 0.9002, 0.1314, 0.8717], ["O", 0.1488, 0.9578, 0.8113], ["O", 0.0633, 0.7512, 0.8572], ["Y", 0.0405, 0.5254, 0.8639], ["O", 0.6696, 0.0163, 0.8707], ["O", 0.4613, 0.4309, 0.9601], ["O", 0.4522, 0.1711, 0.6911], ["Nb", 0.6051, 0.158, 0.7148], ["O", 0.1918, 0.3577, 0.6389], ["O", 0.8377, 0.1691, 0.6385], ["O", 0.2638, 0.003, 0.8633], ["Y", 0.5704, 0.3733, 0.6627], ["Nb", 0.2874, 0.0153, 0.6649], ["Nb", 0.337, 0.0045, 0.9388], ["O", 0.649, 0.1991, 0.8374], ["O", 0.691, 0.1994, 0.9103], ["Nb", 0.3335, 0.2981, 0.9343], ["O", 0.0401, 0.3361, 0.8498], ["O", 0.1919, 0.6276, 0.9029], ["O", 0.1425, 0.5963, 0.7094], ["Y", 0.0321, 0.6813, 0.9322], ["O", 0.6438, 0.7377, 0.7675], ["O", 0.4168, 0.4999, 0.8104], ["Nb", 0.3376, 0.6155, 0.9209], ["O", 0.6356, 0.8513, 0.6383], ["Y", 0.2101, 0.501, 0.6711], ["O", 0.4234, 0.7188, 0.691], ["Nb", 0.4871, 0.4174, 0.7882], ["O", 0.847, 0.0071, 0.9138], ["O", 0.7063, 0.3266, 0.6334], ["O", 0.6002, 0.2494, 0.747], ["O", 0.428, 0.9637, 0.9096], ["Nb", 0.7922, 0.7221, 0.7822], ["O", 0.8457, 0.1805, 0.9595], ["O", 0.4818, 0.9832, 0.7311], ["O", 0.6593, 0.8475, 0.9604], ["Nb", 0.635, 0.9998, 0.8292], ["O", 0.8974, 0.4861, 0.9054], ["Nb", 0.0092, 0.0032, 0.8139], ["O", 0.7075, 0.3412, 0.9599], ["O", 0.4443, 0.442, 0.7514], ["O", 0.9195, 0.9577, 0.7757], ["O", 0.5562, 0.82, 0.8167], ["O", 0.6268, 0.5329, 0.6291], ["Y", 0.3378, 0.2851, 0.7163], ["O", 0.6893, 0.5152, 0.7905], ["O", 0.9731, 0.2838, 0.9125], ["O", 0.9209, 0.7743, 0.9018], ["Y", 0.6243, 0.9768, 0.9267], ["O", 0.7187, 0.8702, 0.7171], ["O", 0.3714, 0.1864, 0.6388], ["Y", 0.5325, 0.6512, 0.7229], ["O", 0.3051, 0.8503, 0.7951], ["O", 0.5133, 0.4743, 0.6948], ["Nb", 0.2494, 0.8536, 0.8327], ["O", 0.4921, 0.0134, 0.9616], ["O", 0.4502, 0.9747, 0.6353], ["Nb", 0.854, 0.3295, 0.6577], ["O", 0.4126, 0.2025, 0.9146], ["O", 0.8952, 0.238, 0.7754], ["O", 0.1702, 0.9145, 0.9149], ["O", 0.5094, 0.7521, 0.9104], ["O", 0.1654, 0.2939, 0.9608], ["O", 0.1584, 0.4594, 0.784], ["Y", 0.8025, 0.808, 0.9359], ["O", 0.2611, 0.1218, 0.7492], ["O", 0.91, 0.7365, 0.7539], ["O", 0.378, 0.706, 0.7483]]}, "definitions": "The barrier for holes is the channel's valence edge less the insulator's, and that for electrons is the insulator's conduction edge less the channel's. By our own rule, the glass's valence edge passes over one filled level for every 20 anions, which in oxides usually puts it 0.2 to 0.7 eV under the highest, and with nitrogen can put it further. Its conduction edge passes over up to as many empty levels that are spread over fewer than ten atoms.", "run_times": ["r²SCAN and HSE06 on the channel's crystal (4 atoms): 11 s on 16 vCPUs (Intel Xeon).", "melt, quench and vibrations of the glass with PET-MAD, 6 runs (96 atoms): 883 to 2,058 s each on 4 vCPUs (AMD EPYC, Intel Xeon).", "r²SCAN relaxation of the glass in the DFT code, 6 runs (96 atoms): 120 to 1,867 s each on 16 vCPUs (AMD EPYC, Intel Xeon).", "levels of the glass in the DFT code, once with HSE06 and twice with dielectric-dependent PBE0, 6 runs (96 atoms): 196 to 707 s each on 16 vCPUs (AMD EPYC, Intel Xeon).", "melt and quench of the insulator on the channel with PET-MAD, 10 runs (279 atoms): 805 to 2,415 s each on 16 vCPUs (AMD EPYC, Intel Xeon).", "r²SCAN relaxation of the stack in the DFT code, 10 runs (369 atoms): 397 to 847 s each on 16 vCPUs (AMD EPYC, Intel Xeon)."]}